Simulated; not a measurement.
{"formula": "K2MgH4", "space_group": "I4/mmm", "property": "point defect", "of": {"defect": "Na on K's site"}, "method": {"name": "r²SCAN supercell at one k-point, searched from several starting structures in PBEsol, corrected for its size, and set against HSE06's band edges", "program": "VASP 6.6.1, with our DFT code for the band edges and the permittivity, and pydefect 0.10.1 for the correction"}, "notes": ["Charges from +2 to −2 were calculated, in a supercell of 63 atoms whose images lie 10.9 Å apart. There, at one mean-value k-point, away from Γ, VASP relaxed 18 defect structures with PBEsol, and then, with r²SCAN, the best at each charge that the defect held. A relaxation stops, often at its first step in the second functional, once it is predicted to gain under 4 meV more in the first or 8 meV in the second, and that gain is counted. One that runs out of steps may have up to 50 meV left. The size correction (after Kumagai and Oba) uses a static permittivity of 6.4 to 7.6 by axis.", "The remaining notes are on the crystal's structure and ground state.", "The gap in r²SCAN is typically 20 to 30% too narrow, by our tests."], "caution": "Some of these results are doubtful; see the notes after them.", "values": {"host_band_gap_eV": 4.51, "stable_charges": [2, 0, -1], "transition_levels": [{"charges": "+2/0", "above_valence_band_eV": 1.08, "below_conduction_band_eV": 3.43}, {"charges": "0/-1", "above_valence_band_eV": 4.47, "below_conduction_band_eV": 0.04}], "formation_energy_with_fermi_level_at_valence_band_top_eV": {"+2": -1.82, "0": 0.35, "-1": 4.82, "-2": 10.18}, "formation_energy_with_fermi_level_in_mid_gap_eV": 0.35, "growth_for_these_energies": {"chemical_potentials_from_elements_at_0_K_eV": {"Na": 0.0, "K": 0.0}, "in_equilibrium_with": ["elemental K", "elemental Mg", "elemental Na"]}, "unpaired_electrons": {"+2": 0, "0": 0, "-1": 1}}, "structure": {"cell": {"a": 4.009, "c": 13.529}, "sites": [["K", "4e", 0, 0, 0.3558], ["Mg", "2a", 0, 0, 0], ["H", "4c", 0, 0.5, 0], ["H", "4e", 0, 0, 0.1479]], "relaxed_in": "r²SCAN", "starting_structure": "a measured one, of the deuterated compound, from the Crystallography Open Database"}, "ground_state": {"method": "r²SCAN", "program": "our DFT code", "energy_above_hull_meV_per_atom": 0, "magnetic_order": "none"}, "notes_on_the_results": {"notes": ["Aligned by the mean electrostatic potential, HSE06's valence-band top lies 0.38 eV below r²SCAN's, and its conduction-band bottom 0.13 eV above r²SCAN's, whose gap is 4.00 eV with the supercell's settings. Unless it is said below, a deep level stays put while those edges move, so its depth changes by that edge's shift.", "The level (+2/0) takes more than one electron at once (negative U), and there the charge +1 lies 0.49 eV higher with its hole self-trapped (and its self-interaction taken out).", "At a charge of 0, it has 9 H at 2.65 to 2.94 Å, where K had 9 H at 2.80 to 2.83 Å. At a charge of −1, with one unpaired electron, it has 8 H at 2.58 to 3.01 Å, where K had 9 H at 2.80 to 2.83 Å (of which 1 H is now 3.29 Å away), and lies 0.3 Å off the site. At a charge of +2, it has 7 H at 2.23 to 3.02 Å, where K had 9 H at 2.80 to 2.83 Å (of which 2 H are now 3.02 to 3.06 Å away), and lies 0.5 Å off the site, and 2 H atoms have moved 1.4 Å towards the defect's site, and two H have formed a bond of 0.76 Å.", "By these energies the crystal can't form from H₂ at 1000 K and 1 bar (−0.71 eV for H), so the growth that needs the least of that gas is taken, whether or not it is the best.", "The following capture's numbers are only for information, and aren't settled, since one of its two states is never stable. At a charge of +1 the defect can capture an electron from the conduction-band bottom, which frees 3.92 eV. The atoms then move, by 2.8 amu^½ Å in mass-weighted distance, and give 2.87 eV to phonons, so the emission peaks at 1.05 eV. Of that relaxation, 0.37 eV is the correction for the cell's size, mostly for the ions' polarisation beyond it. The motion and its forces are only those within the cell. By the forces that set off that motion, the phonons' mean energy is 67 meV, and so the Huang–Rhys factor is 43. That makes the band 1.03 eV wide at half its height in the cold, and 1.11 eV at 300 K. The two states' parabolas cross 0.10 eV up, which is the classical barrier to capture without light. Any error in HSE06's gap passes into these energies. This capture is at the level (+1/0), 0.59 eV above the valence-band top and 3.92 eV below the conduction-band bottom. That isn't among the levels above, since the state at a charge of +1 misses being stable by 0.49 eV where it comes nearest. In that state the hole traps itself. Two H that were 2.79 Å apart move by 0.8 and 1.0 Å, and close to 1.06 Å, which is still well above the bond of H₂. The unpaired electron lies in and around the two sites that they came from, and the two H have 36% of the part of its orbital that lies within spheres about the atoms.", "At a charge of +1 the hole is trapped on the sites of two H that were 2.79 Å apart and have closed to 1.06 Å, and its level is taken to move with the valence-band top. The orbital beside those two H is unlike the valence band's, so a better functional would move the two differently, and the energy is less certain than usual. Zero-point motion, which is large for H, is left out.", "With the Fermi level at the valence-band top, the formation energy is −0.24 eV at a charge of +1. By these runs that charge is never stable.", "With the Fermi level less than 0.91 eV above the valence-band top its energy is below zero, so it would form until it had pushed the Fermi level back.", "At a charge of −2, where it isn't stable, the last carriers may be the band's own, which only so small a cell holds near the defect. The level (0/−1) lies inside r²SCAN's own conduction band, and would leave the gap if it moved with that edge to HSE06's. The level (0/−1) lies so near the conduction-band bottom that the charge −1 may not be stable. An electron that might trap itself beside it wasn't sought. This Na has no valence electron left to give once the defect's charge is 0, so at +2 the further holes are on the host's atoms. Only the nearest neighbours are listed, so longer bonds may be left out. HSE06 often makes so wide a gap too narrow, by a few tenths of an eV or, in the widest, by over 2 eV, so levels may lie further from one edge or both than is given, and one just inside the true gap may be missed. The edges' error also passes into the formation energies of charged states, and of those with a shallow or localised carrier."], "on_the_method": {"known_error": "This sort of defect wasn't checked systematically, but donors' levels deeper than 0.1 eV were 0.4 eV from measured ones on average, and anion vacancies' 0.6 eV; formation energies were 0.5 eV off for Schottky and Frenkel pairs, nearly all in halides, and a like calculation of neutral oxygen vacancies was 0.8 eV off."}}, "run_times": {"this_property": ["Our DFT code, r²SCAN single point (7 atoms, 100 k-points): 4 s on 4 vCPUs (AMD EPYC).", "Our DFT code, HSE06 single point with band energies (7 atoms, 75 k-points, bands at 5 k-points): 17 s on 16 vCPUs (AMD EPYC).", "Our DFT code, r²SCAN single point with band energies (7 atoms, 147 k-points, bands at 4 k-points): 4 s on 4 vCPUs (AMD EPYC).", "Our DFT code, r²SCAN DFPT Γ-point phonons, permittivity and Born charges with their ground state (7 atoms, 100 k-points, further k-points of its own for the field's response): 17 s on 4 vCPUs (AMD EPYC).", "pydefect, finite-size charge corrections, 27 runs: 2 to 3 s each on 4 vCPUs (AMD EPYC), summing to 66 s.", "Its runs, timed or not, include those on the perfect crystal, and any on an element, but not those behind its hull of competing phases."]}}